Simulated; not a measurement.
{"material": "amorphous In₆₅Zn₃₅ oxide", "family": "amorphous oxide semiconductors", "design": {"base": "Zn", "second": "In", "second_percent": 65, "third": null, "third_percent": 0, "fourth": null, "fourth_percent": 0}, "nominal_atomic_percent": {"In": 27.96, "O": 56.99, "Zn": 15.05}, "method": "One cell of this glass, which learned potentials quenched from the melt and DFT then relaxed. One cell's values scatter about the glass's. Springs kept the hot anions from pairing. So fast a quench leaves more disorder than a real glass has, and the composition may really crystallise or unmix. VASP then calculated the cells in r²SCAN+rVV10 at one k-point, without spin. A cell counts as relaxed if no force is over 0.15 eV/Å. A learned potential proposes how the ions follow a strain or a field, and directions in which it slides are pinned. That can leave one cell's modulus a fifth too high. The moduli are Voigt's averages, an upper bound. Neighbours are counted within 1.32 times the cation's usual distance to its three nearest anions, and their means are over the cations. The mean bond length averages each kind of bond's median. The formation energy is from the elements' crystals and molecules, whose runs had their own cutoff and k-meshes, with no correction. The electrons' responses are plain r²SCAN's. ε∞ is from our DFT code, by perturbation theory on a 3×3×3 mesh, with the cells as VASP had relaxed them. The ions' part of κ is VASP's, with Born charges from a finite field at one k-point. The spectrum is VASP's, of independent electrons on a 3×3×3 mesh, with the empty bands raised by HSE06's shift. Tauc's line is fitted where α is 30,000 to 200,000 per cm, and no gap is given where it ends well below the cells' lowest transitions. The index is at 633 nm, from our DFT code's ε∞, with that spectrum's dispersion.", "check_against_measurements": {"summary": "Against measurements on dense films and bulk glasses of oxides and oxynitrides, this method's mean error, and its root-mean-square error in a change, were: density 1% low and 5% (45 cases); Young's modulus 18% low and 21% (29 cases); index 1% high and 3% (34 cases); dielectric constant κ 3% low and 37% (76 cases); Tauc gap 13% low and 23% (31 cases, and 1 with no value). Over amorphous materials of all sorts, they were 1% high and 2% for 50 bond lengths, and 1% high and 13% for 53 coordination numbers. No formation energy or thermal conductivity was compared. Those cases had ε∞ from VASP's finite field at one k-point, so the index and κ with our DFT code's ε∞ haven't been compared with measurements.", "properties": {"density": {"bar": "met", "least_change_taken_as_resolved": "12%"}, "Young's modulus": {"bar": "missed, with an error in a change of 21% (23% among films), against a bar of 11% and 64% for predicting no change", "least_change_taken_as_resolved": "26%"}, "refractive index": {"bar": "missed, with an error in a change of 4.1% among films, against a bar of 3.5% and 19% for predicting no change", "least_change_taken_as_resolved": "7%"}, "dielectric constant κ": {"bar": "missed, with an error in a change of 37% (45% among films), against a bar of 15% and 90% for predicting no change", "least_change_taken_as_resolved": "57%"}, "mean bond length": {"bar": "missed, with an error in a change of 2.7% among films, against a bar of 2% and 22% for predicting no change", "least_change_taken_as_resolved": "4%"}, "mean coordination number": {"bar": "missed, with an error in a change of 13% (15% among films), against a bar of 10% and 69% for predicting no change", "least_change_taken_as_resolved": "17%"}}}, "atoms_in_the_cell": {"In": 28, "O": 57, "Zn": 15}, "density_g_per_cm3": 6.659, "youngs_modulus_gpa": 105.593, "mean_coordination": 5.256, "mean_bond_length_angstrom": 2.124, "formation_energy_ev_per_atom": -1.704, "static_dielectric_constant": 15.723, "refractive_index": 2.244, "bulk_modulus_gpa": 115.897, "shear_modulus_gpa": 39.162, "electronic_dielectric_constant": 4.631, "hse06_gap_between_levels_at_gamma_ev": 2.0, "failures": [], "structure_from_the_learned_potential": {"cubic_cell_side_angstrom": 10.869, "positions_angstrom": {"In": [[9.043, 2.894, 0.839], [4.221, 0.205, 3.148], [8.292, 6.538, 0.745], [10.443, 8.636, 6.128], [3.038, 6.79, 8.485], [6.781, 9.042, 1.764], [1.539, 1.78, 0.534], [6.656, 4.54, 9.425], [0.746, 3.551, 8.687], [8.301, 1.204, 8.502], [10.219, 1.027, 5.79], [10.677, 6.557, 8.916], [2.562, 2.639, 5.772], [3.352, 9.777, 10.681], [0.817, 0.226, 8.454], [9.519, 10.51, 0.607], [8.675, 4.184, 6.798], [4.408, 7.271, 1.792], [5.993, 3.728, 2.205], [0.946, 10.801, 3.074], [5.765, 7.68, 9.617], [4.207, 1.979, 8.531], [3.467, 4.38, 10.657], [5.166, 5.089, 5.906], [7.511, 7.248, 6.838], [1.486, 5.722, 6.095], [5.791, 1.939, 5.651], [4.433, 8.148, 4.978]], "O": [[5.511, 1.531, 1.95], [4.686, 5.81, 9.499], [6.497, 0.359, 4.55], [3.592, 6.424, 6.415], [8.735, 2.535, 5.514], [3.865, 1.33, 4.815], [1.798, 5.495, 9.768], [6.852, 5.283, 7.26], [3.947, 8.608, 8.916], [7.505, 4.462, 0.658], [8.227, 10.324, 2.382], [2.427, 9.58, 4.121], [0.45, 7.126, 4.9], [9.733, 10.537, 9.388], [7.861, 2.712, 2.584], [10.155, 4.169, 2.544], [3.528, 6.819, 3.64], [2.637, 0.407, 1.804], [1.147, 6.277, 2.369], [8.213, 8.753, 0.137], [10.347, 6.534, 0.069], [4.584, 3.255, 6.786], [1.577, 10.806, 10.277], [5.245, 8.772, 0.426], [7.468, 6.477, 9.664], [6.108, 6.9, 5.21], [2.515, 2.705, 9.743], [7.931, 1.255, 10.732], [10.597, 1.257, 1.583], [6.537, 6.94, 2.098], [9.057, 7.135, 2.669], [4.43, 9.675, 6.27], [2.045, 4.063, 7.185], [1.214, 7.337, 7.603], [8.78, 10.759, 6.884], [10.416, 4.993, 7.583], [5.236, 3.116, 10.098], [8.115, 3.265, 8.606], [4.373, 5.02, 1.611], [5.094, 9.17, 3.096], [8.759, 5.374, 4.911], [8.386, 8.371, 5.228], [5.849, 3.794, 4.349], [0.926, 1.691, 4.488], [1.978, 4.307, 4.485], [10.267, 10.173, 4.436], [10.742, 3.375, 10.599], [2.698, 8.032, 0.773], [4.719, 0.286, 9.793], [6.147, 1.07, 7.625], [1.993, 3.609, 1.586], [0.826, 10.193, 6.636], [2.64, 1.109, 7.37], [10.59, 1.894, 7.791], [6.759, 8.805, 8.11], [9.361, 7.79, 7.797], [0.013, 9.296, 1.804]], "Zn": [[8.51, 9.05, 9.057], [7.248, 0.991, 2.928], [7.628, 10.129, 5.525], [5.95, 1.349, 0.029], [9.441, 8.936, 3.222], [8.735, 3.687, 3.943], [1.795, 7.801, 3.586], [7.563, 6.709, 3.912], [2.715, 10.487, 5.98], [0.817, 7.722, 1.02], [0.541, 4.918, 0.868], [10.352, 5.952, 3.545], [2.766, 5.064, 2.879], [5.233, 10.13, 7.959], [0.791, 3.188, 3.251]]}}, "structure_relaxed_by_dft": {"cubic_cell_side_angstrom": 10.84, "positions_angstrom": {"In": [[9.031, 2.9, 0.844], [4.237, 0.2, 3.166], [8.272, 6.523, 0.739], [10.393, 8.632, 6.1], [3.02, 6.784, 8.502], [6.76, 9.019, 1.764], [1.55, 1.759, 0.538], [6.648, 4.532, 9.398], [0.762, 3.545, 8.667], [8.287, 1.207, 8.482], [10.159, 1.024, 5.756], [10.607, 6.543, 8.882], [2.546, 2.639, 5.764], [3.349, 9.771, 10.678], [0.823, 0.234, 8.425], [9.5, 10.476, 0.606], [8.65, 4.164, 6.784], [4.386, 7.238, 1.779], [5.978, 3.714, 2.187], [0.952, 10.768, 3.063], [5.764, 7.677, 9.586], [4.216, 1.977, 8.507], [3.475, 4.355, 10.637], [5.133, 5.078, 5.885], [7.491, 7.207, 6.798], [1.471, 5.719, 6.099], [5.817, 1.96, 5.632], [4.404, 8.122, 4.976]], "O": [[5.493, 1.527, 1.945], [4.677, 5.807, 9.497], [6.446, 0.347, 4.529], [3.581, 6.435, 6.413], [8.619, 2.5, 5.504], [3.871, 1.39, 4.78], [1.781, 5.452, 9.786], [6.822, 5.251, 7.24], [3.936, 8.609, 8.887], [7.486, 4.458, 0.658], [8.218, 10.289, 2.374], [2.429, 9.555, 4.118], [0.435, 7.113, 4.893], [9.724, 10.514, 9.36], [7.835, 2.694, 2.566], [10.104, 4.155, 2.527], [3.507, 6.791, 3.63], [2.665, 0.364, 1.779], [1.143, 6.25, 2.351], [8.177, 8.735, 0.122], [10.311, 6.522, 0.058], [4.586, 3.251, 6.775], [1.554, 10.757, 10.258], [5.231, 8.76, 0.422], [7.471, 6.464, 9.618], [6.079, 6.876, 5.191], [2.526, 2.677, 9.722], [7.93, 1.249, 10.707], [10.585, 1.249, 1.6], [6.51, 6.905, 2.077], [9.027, 7.105, 2.657], [4.447, 9.692, 6.218], [2.084, 4.074, 7.196], [1.206, 7.328, 7.614], [8.751, 10.713, 6.873], [10.404, 4.983, 7.531], [5.239, 3.112, 10.083], [8.128, 3.268, 8.607], [4.363, 4.996, 1.618], [5.081, 9.125, 3.091], [8.741, 5.363, 4.921], [8.347, 8.352, 5.191], [5.87, 3.806, 4.331], [0.918, 1.687, 4.485], [1.926, 4.308, 4.493], [10.242, 10.162, 4.416], [10.725, 3.345, 10.565], [2.698, 7.972, 0.716], [4.713, 0.294, 9.766], [6.165, 1.083, 7.605], [2.002, 3.573, 1.599], [0.821, 10.164, 6.613], [2.635, 1.11, 7.353], [10.56, 1.905, 7.738], [6.735, 8.777, 8.048], [9.323, 7.765, 7.75], [0.02, 9.262, 1.805]], "Zn": [[8.485, 9.045, 9.002], [7.244, 0.977, 2.933], [7.536, 10.083, 5.558], [5.951, 1.334, 0.035], [9.406, 8.901, 3.236], [8.654, 3.69, 3.935], [1.775, 7.78, 3.578], [7.521, 6.678, 3.887], [2.7, 10.457, 5.974], [0.819, 7.702, 1.001], [0.578, 4.918, 0.829], [10.325, 5.926, 3.533], [2.758, 5.036, 2.89], [5.218, 10.11, 7.931], [0.766, 3.169, 3.235]]}}, "run_times": ["r²SCAN response to a field in our DFT code, 4 runs (100 atoms): 31 to 34 s each on one H100."]}